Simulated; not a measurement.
{"property": "formation energy and charge levels of a defect in a 2D semiconductor or insulator", "host": "monolayer GaTe (GaSe type)", "formula": "GaTe", "defect": "an adatom of Au", "symbol": "Au_ad", "series": ["Adatoms on monolayer GaTe, with what is put in changing", "Monolayers with Au as an adatom, with the host changing"], "method": "Plane-wave PAW DFT in our DFT code, on a free-standing monolayer that repeats only in its plane, with no symmetry and no vibrations. r²SCAN+rVV10 made 86 rough relaxations in a cell of 36 sites at one k-point, from different sites, remade bonds, random moves and net spins, and from the lowest neutral shapes among 120 relaxations in the learned potential PET-MAD and in another. r²SCAN+rVV10 relaxed the lowest few at each charge in the main cell of 144 sites at Γ, and HSE06, which has no dispersion here, relaxed the lowest few of those, and each charge's shape at the next. r²SCAN+rVV10 also tried HSE06's lowest. rev-vdW-DF2 relaxed only r²SCAN+rVV10's lowest, or failing that HSE06's. Each of these three functionals has its own lattice, which is held. Forces were brought under 0.025 eV/Å. The charges from −2 to +2 were tried. The screened hybrid is a single point on HSE06's structure. It is r²SCAN with a share of exact exchange that follows the sheet's calculated screening, from 11% at short range to 100% at long range. Spin–orbit coupling is only in the values that name it, which are single points with any moment along the normal. Each listed charge's lowest state in the main cell was tested by our DFT code's search for lower electronic states. A charged cell is corrected to a lone defect by our own form of the dielectric-slab correction (after Komsa and others, Phys. Rev. X 4, 031044), with r²SCAN+rVV10's static polarisabilities and the far atoms' potentials.", "lab_check_and_known_error": "This kind missed its lab check for levels, sites and ionisation energies, and passed it for the type of doping. The levels were measured by tunnelling in Mo and W dichalcogenides on substrates, while these sheets are free, and are themselves uncertain by 0.1 to 0.35 eV. With spin–orbit shifts added, HSE06's one-electron levels missed 21 measured depths by 0.30 eV on average (14% of the gap, against a mark of 10%), mostly by being shallower, and ordered 87% of clearly different pairs rightly. Its charge transition levels missed 12 by 0.29 eV (15%), the screened hybrid's by 0.27 (14%), and both ordered only 55% rightly. HSE06 had the measured type of doping in 24 of 26 cases, and the site, shape or spin in 10 of 14, some of them measured on thicker crystals, and two hosts' ionisation energies missed by 3% on average. Before doubtful measurements were set aside those were 25 of 29, 10 of 15 and, for three hosts, 6%. No formation energy was checked against a measurement. In r²SCAN+rVV10, and mostly in Mo and W dichalcogenides, a cell about twice as large moved formation energies and levels by 0.02 eV on average (under 1% of the mean energy or gap), though a shallow carrier's can move by 0.2. In that functional VASP repeated 49 formation energies to 0.02 eV on average (0.7% of their mean size), and 99 levels to under 0.01 eV (0.3% of the gap). In 59 cases from across this kind, a search with three times the starts found an HSE06 state that was over 0.1 eV lower (4% of a typical gap) at 10 of 195 charges, by up to 0.85 eV, though at none in a Mo or W dichalcogenide.", "definitions": "A defect counts as named while its guests stay near their sites and no other atom leaves its own by most of a bond. Other defects of the same atoms, such as swaps, weren't searched in full. Charge transition levels are thermodynamic, between the lowest shapes and spins found at each charge, and include the weakly screened energy of charging a sheet in vacuum. Of the band gaps, only the screened hybrid's and G₀W₀'s have that energy too, so a level just beyond another method's edge (a negative depth) can be inside a free sheet's gap. The screened hybrid's depths can be a few tenths of an eV too large, as its gap is mostly wider than G₀W₀'s and lacks spin–orbit coupling. A substrate or a dielectric would narrow the gap, and make donors and acceptors shallower. A carrier spreads over the cell if its mean weight on the outer half of the atoms is over 60% of that on all. A charge that is only such a carrier isn't counted, and a method that doesn't hold a charge has no value for its levels. A defect that is positive at mid-gap acts as a donor, and one that is negative as an acceptor, while a neutral one may still be a deep trap. There two charges are given where a level lies within 0.1 eV, and a neutral defect's spread carrier counts as given up. The screening length is 2π times the in-plane polarisability. One-electron levels are Kohn–Sham eigenvalues above that method's valence band, aligned by the far atoms with no charge correction. They're among the ten bands on either side of the last filled one, less those that spread over the cell. Without spin or spin–orbit coupling each holds two electrons. HSE06's solid reservoirs have r²SCAN+rVV10's cells, which are scaled to its own minimum unless they hold layers, chains or molecules. In a limit that is rich in one of the host's elements, the monolayer sets the other's, and no further compound is considered. A method in which the monolayer is unstable against its elements has no such limits. Heights count from the bent sheet, and nearest atoms are in Å from the defect's middle, with z along the normal. Moments are Hirshfeld's. A small v is a vacancy.", "notes": ["In HSE06 and r²SCAN+rVV10 neutral Au_ad is metastable, since the same atoms are lower as another defect, which is described at the end. No barrier between them was calculated, and no other neutral value is of that form.", "At the charge +2, r²SCAN+rVV10 didn't hold a further hole at the defect.", "At the charge -2, r²SCAN+rVV10 didn't hold a further electron at the defect."], "host_values": {"lattice_constants_Å": {"HSE06": [4.091], "r²SCAN+rVV10": [4.064], "rev-vdW-DF2": [4.107]}, "bonds_in_HSE06_Å": {"Ga–Ga": [2.45], "Ga–Te": [2.67]}, "band_gap_eV": {"HSE06": 2.17, "screened hybrid": 2.83, "r²SCAN+rVV10": 1.85, "rev-vdW-DF2": 1.45, "r²SCAN+rVV10 with spin–orbit coupling": 1.71, "G₀W₀ from r²SCAN, on HSE06's structure": 2.87}, "valence_band_from_the_vacuum_eV": {"HSE06": -5.73, "screened hybrid": -6.09, "r²SCAN+rVV10": -5.54, "rev-vdW-DF2": -5.5, "r²SCAN+rVV10 with spin–orbit coupling": -5.41}, "static_screening_length_in_r²SCAN+rVV10_Å": 44.5, "carriers_trapped_by_the_perfect_sheet": {"about": "In the same cells and methods, the sheet with no defect was searched for a pair of holes or of electrons that traps itself, from joined atoms and broken bonds, and in HSE06 for a single carrier, from a few distortions. A positive depth means that they are lower trapped than in the band, and a negative one that the state is metastable. No barrier to trapping was calculated, and none of this was checked against a measurement.", "states": [{"carriers": "a hole", "structure_in_HSE06": "No bond is made or broken. The largest moment is 0.07 μB, on Te.", "transition": "(+1/0)", "above_the_valence_band_eV": {"HSE06": -0.29, "screened hybrid": 0.07}}]}, "formation_energy_eV_per_formula_unit": {"HSE06": -0.93, "r²SCAN+rVV10": -0.72, "rev-vdW-DF2": -0.58}}, "formation_energy_when_neutral_eV": {"caution": "Some of these results are doubtful; see the notes after them.", "from fcc Au": {"HSE06": 1.99, "r²SCAN+rVV10": 2.28, "rev-vdW-DF2": 1.9}, "notes_on_the_results": {"caution": ["In HSE06 the neutral adatom has moved one of the sheet's atoms 1.6 Å off its site, so this isn't a plain adatom's value. At the charge 0 the same atoms were 0.1 eV lower as another defect, in HSE06, which isn't counted."]}}, "energy_released_as_the_free_neutral_atom_joins_the_sheet_eV": {"HSE06": 0.93, "r²SCAN+rVV10": 1.54, "rev-vdW-DF2": 1.47}, "charges_stable_within_the_gap": {"HSE06": [1, 0, -1], "screened hybrid": [1, 0, -1]}, "agreement_of_the_methods": "HSE06, r²SCAN+rVV10 and rev-vdW-DF2 agree on the sign of the formation energy from the elements, and span 0.38 eV, or 17% of the largest. HSE06, screened hybrid, r²SCAN+rVV10 and rev-vdW-DF2 agree on its charge at mid-gap. From the vacuum, the 4 functionals' (+1/0) levels span 0.13 eV, or 6% of HSE06's gap. From the vacuum, the 4 functionals' (0/-1) levels span 0.39 eV, or 18% of HSE06's gap.", "states": [{"charge": 1, "method": "HSE06", "net_spin_μB": 0, "structure": "One Au lies 0.54 Å beyond the sheet's outer plane of atoms, in a hollow, with 1 Ga at 2.50 Å and 2 Te at 2.54 and 2.61 Å. Of the host's atoms, these have drawn apart: Ga–Te from 2.67 to 4.11 Å.", "Bader_charges_e": ["Au -0.28"], "charge_correction_eV": 0.67, "nearest_atoms": ["Au 0.00 0.00 3.06", "Ga -1.53 -0.16 1.09", "Te 1.60 -1.97 3.04", "Te -1.15 2.30 2.59", "Ga 3.18 -0.46 1.45", "Te -3.23 -1.55 2.51", "Te 3.05 1.98 2.57", "Ga 1.05 3.22 1.28"], "next_states_found": [{"higher_by_eV": {"HSE06": 0.1}, "net_spin_μB": 0, "structure": "One Au lies 1.47 Å beyond the sheet's outer plane of atoms, in a hollow, with 3 Te at 2.79 Å."}, {"higher_by_eV": {"HSE06": 0.12}, "net_spin_μB": 0, "structure": "One Au lies 0.71 Å beyond the sheet's outer plane of atoms, with 1 Ga at 2.52 Å and 3 Te at 2.55 and 2.85 (×2) Å. Of the host's atoms, these have drawn apart: Ga–Te from 2.67 to 4.21 Å."}]}, {"charge": 0, "method": "HSE06", "net_spin_μB": 1, "structure": "One Ga lies 0.63 Å from the sheet's middle plane, bridging two atoms, with 1 Ga at 2.50 Å, 1 Au at 2.56 Å and 2 Te at 3.00 Å. One Au lies 1.24 Å outwards and 0.23 Å sideways from a site of Ga, with 1 Ga at 2.56 Å and 3 Te at 2.60 and 2.71 (×2) Å. From it, that site's other neighbours are 1 Ga at 3.96 Å.", "largest_moments_μB": ["Ga 0.26", "Ga 0.15", "Te 0.09"], "Bader_charges_e": ["Ga +0.36", "Au -0.34"], "nearest_atoms": ["Ga -0.94 0.54 0.65", "Au 0.57 -0.33 2.52", "Ga 0.28 -0.16 -1.42", "Te 2.80 -1.62 2.91", "Te 0.37 2.38 2.64", "Te -1.87 -1.51 2.64", "Ga -3.76 -0.20 1.23", "Ga -1.71 3.35 1.23", "Ga -3.71 -0.22 -1.25", "Ga -1.67 3.32 -1.25", "Te -3.75 2.17 2.48", "Te -1.76 -1.45 -2.59", "Te 0.38 2.24 -2.59", "Ga 4.49 -0.26 1.40", "Ga 2.47 -3.76 1.40", "Ga 2.42 3.34 1.25", "Ga -1.68 -3.77 1.25"], "next_states_found": [{"higher_by_eV": {"HSE06": 0.13}, "net_spin_μB": 1, "structure": "One Au lies 1.76 Å beyond the sheet's outer plane of atoms, in a hollow, with 3 Te at 2.92 Å."}]}, {"charge": -1, "method": "HSE06", "net_spin_μB": 0, "structure": "One Au lies 1.88 Å beyond the sheet's outer plane of atoms, in a hollow, with 3 Te at 2.96 (×2) and 2.97 Å.", "Bader_charges_e": ["Au -0.44"], "charge_correction_eV": 0.68, "nearest_atoms": ["Au 0.00 0.00 4.47", "Te 2.04 1.18 2.69", "Te -0.01 -2.37 2.68", "Te -2.05 1.18 2.68", "Ga 2.01 -1.17 1.39", "Ga 0.00 2.32 1.39", "Ga -2.02 -1.17 1.39"]}], "lowest_neutral_shapes_of_the_search": [{"method": "r²SCAN+rVV10, roughly, in the small cell", "above_the_lowest_eV": 0.0, "net_spin_μB": 1, "structure": "One Ga lies 0.63 Å from the sheet's middle plane, bridging two atoms, with 2 Ga at 2.47 and 2.87 Å, 1 Au at 2.51 Å and 1 Te at 2.96 Å. One Au lies 1.29 Å outwards and 0.31 Å sideways from a site of Ga, with 1 Ga at 2.51 Å and 3 Te at 2.59, 2.62 and 2.75 Å. From it, that site's other neighbours are 1 Ga at 4.00 Å."}, {"method": "r²SCAN+rVV10, roughly, in the small cell", "above_the_lowest_eV": 0.09, "net_spin_μB": 1, "structure": "One Au lies 0.38 Å beyond the sheet's outer plane of atoms, in a hollow, with 1 Ga at 2.42 Å and 2 Te at 2.58 and 2.60 Å. Of the host's atoms, these have drawn apart: Ga–Te from 2.66 to 3.67 Å and Ga–Te from 2.66 to 3.69 Å."}, {"method": "r²SCAN+rVV10, roughly, in the small cell", "above_the_lowest_eV": 0.1, "net_spin_μB": 1, "structure": "One Au lies 1.68 Å beyond the sheet's outer plane of atoms, in a hollow, with 3 Te at 2.85 and 2.90 (×2) Å."}], "the_same_neutral_atoms_as_another_defect": {"lower_by_eV": {"HSE06": 0.06, "r²SCAN+rVV10": 0.35}, "method": "HSE06", "net_spin_μB": 1, "structure": "One Au lies in the sheet's middle plane, in a hollow, with 6 Ga at 2.66 (×2) and 2.68 (×4) Å."}, "run_times": ["r²SCAN+rVV10 single point in our DFT code (36 atoms): 15 s on 4 vCPUs (AMD EPYC).", "r²SCAN+rVV10 rough relaxations of the search, up to eight in turn, in our DFT code, 19 runs (37 atoms): 40 to 6,021 s each on 4 vCPUs (AMD EPYC, Intel Xeon).", "relaxations with a learned potential, and not DFT (37 atoms): 8 s on one shared H100.", "relaxations with the learned potential PET-MAD, and not DFT (37 atoms): 96 s on 16 vCPUs (AMD EPYC).", "r²SCAN+rVV10 single point in our DFT code, 5 runs (144 to 145 atoms): 76 to 360 s each on 16 vCPUs (AMD EPYC, Intel Xeon).", "r²SCAN+rVV10 relaxation in our DFT code, 10 runs (145 atoms): 129 to 4,133 s each on 16 vCPUs (AMD EPYC, Intel Xeon).", "r²SCAN+rVV10 relaxation in our DFT code, in which at least one calculation stopped for want of memory (145 atoms): 183 s on 16 vCPUs (AMD EPYC).", "r²SCAN+rVV10 relaxation in our DFT code (145 atoms): 17 s on one H200.", "HSE06 single point in our DFT code (144 atoms): 19 s on one H200.", "HSE06 relaxation in our DFT code, 12 runs (145 atoms): 14 to 50 s each on one H200.", "r²SCAN+rVV10 search for a lower electronic state in our DFT code, 4 runs (145 atoms): 287 to 713 s each on 16 vCPUs (AMD EPYC, Intel Xeon).", "HSE06 search for a lower electronic state in our DFT code, 4 runs (145 atoms): 48 to 58 s each on one H200.", "HSE06 search for a lower electronic state in our DFT code, in which at least one calculation stopped for want of memory (145 atoms): 978 s on 16 vCPUs (AMD EPYC).", "HSE06 search for a lower electronic state in our DFT code (145 atoms): 1,445 s on 60 vCPUs (Intel Xeon).", "screened hybrid single point in our DFT code (144 atoms): 62 s on one H200.", "screened hybrid single point with a search for a lower electronic state in our DFT code, 3 runs (145 atoms): 67 to 173 s each on one H200.", "rev-vdW-DF2 single point in our DFT code (144 atoms): 58 s on 16 vCPUs (AMD EPYC).", "rev-vdW-DF2 relaxation with a search for a lower electronic state in our DFT code, 3 runs (145 atoms): 97 to 402 s each on 16 vCPUs (AMD EPYC, Intel Xeon).", "r²SCAN+rVV10 spin–orbit single point in our DFT code (144 atoms): 23 s on one H200.", "r²SCAN+rVV10 spin–orbit single point with a search for a lower electronic state in our DFT code, 3 runs (145 atoms): 25 to 51 s each on one H200."]}